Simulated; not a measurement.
{"formula": "Ba2Ca2Sb2Se", "space_group": "I4/mmm", "property": "effective masses", "method": {"name": "r²SCAN+rVV10 without spin–orbit coupling or phonons, as the bare bands' conductivity masses, averaged over each edge's carriers at 300 K", "program": "The DFT code and BoltzTraP2 26.3.1", "known_error": "In our tests against HSE06 with spin–orbit coupling, r²SCAN's mean masses were 8% off for the electrons of 12 semiconductors and 13% off for the holes of nine, which were mostly too light."}, "notes": ["A carrier's mass is the harmonic mean over directions.", "The distance to the next band is the least at one k-point, among the states within 0.1 eV of the edge.", "Spin–orbit coupling on its heavy atoms can change the masses markedly.", "Coordinates of k are in the reciprocal axes of the conventional cell.", "The remaining notes are on the crystal's structure and ground state.", "Without spin–orbit coupling, a narrow gap in r²SCAN+rVV10 of a compound of Sb, Te, Hg or Tl can be too wide as well as too narrow.", "With spin–orbit coupling a gap in r²SCAN+rVV10 is usually too narrow, so it needn't be nearer the real one than the gap without."], "structure": {"cell": {"a": 5.336, "c": 18.031}, "sites": [["Ba", "4e", 0, 0, 0.1772], ["Ca", "4c", 0, 0.5, 0], ["Sb", "4e", 0, 0, 0.3741], ["Se", "2a", 0, 0, 0]], "relaxed_in": "r²SCAN+rVV10", "starting_structure": "a calculated one from the Alexandria database"}, "values": {"electron_mass_mₑ": 0.29, "electron_masses_by_direction_mₑ": {"in the ab plane": 0.21, "along c": 1.3}, "electron_density_of_states_mass_mₑ": 0.36, "effective_density_of_conduction_states_at_300_K_per_cm3": 5.4e+18, "conduction_bottom_at": "zone-boundary point k = (0, 0, 1)", "distance_to_the_next_conduction_band_eV": 0.69, "hole_mass_mₑ": 0.57, "hole_masses_by_direction_mₑ": {"in the ab plane": 1.2, "along c": 0.27}, "hole_density_of_states_mass_mₑ": 1.5, "effective_density_of_valence_states_at_300_K_per_cm3": 4.7e+19, "valence_top_at": "near k = (0.07, 0.07, 0)", "distance_to_the_next_valence_band_eV": 0.0}, "ground_state": {"method": "r²SCAN+rVV10", "program": "dft", "energy_above_hull_meV_per_atom": 75, "magnetic_order": "none"}, "run_times": {"this_property": ["r²SCAN+rVV10 single point with band energies, 3 runs (7 atoms, 100 k-points): from 8 s (bands at 1 k-point) to 17 s (bands at 75 k-points) on 4 vCPUs (AMD EPYC), summing to 37 s.", "r²SCAN+rVV10 single point with band energies, 4 runs (7 atoms, 100 k-points): from 8 s (bands at 169 k-points) to 14 s (bands at 320 k-points) on 16 vCPUs (AMD EPYC), summing to 43 s.", "BoltzTraP2, band interpolation and Boltzmann transport (7 atoms, 4 bands, 500 irreducible k-points): 10 s on 4 vCPUs (AMD EPYC).", "Together these used 15 vCPU-minutes."]}}